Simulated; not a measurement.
{"formula": "Y2Ru2Al", "space_group": "C2/c", "property": "Bader charges", "method": {"name": "r²SCAN, with Bader's analysis of the density", "program": "our DFT code", "known_error": "In our tests on over 100 crystals, our DFT code's and VASP's mean charges of an element differed by 0.01 e in the median, and by about 0.3 e at most, in perchlorates, where our DFT code's match a calculation with all the electrons."}, "notes": ["A Bader charge is not an oxidation state: in a salt it's usually smaller, and in an alloy it also counts how the atoms share the space.", "Our own script averages the atoms' charges, and gives any maximum of the density on a bond between two like atoms of a non-metal or metalloid to those atoms.", "Electrons between the atoms, as in an electride, count as an atom's unless the density has a maximum there."], "values": {"mean_charges_e": {"Y": 1.57, "Ru": -2.16, "Al": 1.17}, "mean_basin_volumes_Å3": {"Y": 16.0, "Ru": 28.6, "Al": 12.0}}, "structure": {"cell": {"a": 9.961, "b": 5.504, "c": 7.648, "beta": 105.01}, "sites": [["Y", "8f", 0.1449, 0.1465, 0.1442], ["Ru", "8f", 0.1389, 0.3483, 0.5144], ["Al", "4e", 0, 0.611, 0.25]], "relaxed_in": "r²SCAN", "starting_structure": "a calculated one from the Alexandria database"}, "ground_state": {"method": "r²SCAN", "program": "our DFT code", "energy_above_hull_meV_per_atom": 6, "magnetic_order": "none"}, "notes_on_the_results": {"notes": ["The remaining notes are on the crystal's structure and ground state.", "The crystal lies 6 meV per atom above another structure of this formula, one from OQMD in space group Immm."]}, "run_times": {"this_property": ["Our DFT code, r²SCAN single point with Bader charges (10 atoms, 450 k-points): 11 s on 16 vCPUs (AMD EPYC)."]}}